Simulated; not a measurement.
{"formula": "FeOCl", "space_group": "Pmmn", "property": "relaxed structure and ground state", "method": {"name": "BLYP", "program": "dft", "in_general": "The crystal is relaxed with density functional theory in a plane-wave PAW code, using BLYP, a GGA functional, with spin. DFT starts from a learned potential's guess (PET-MAD or PET-OMat) where that lies near the starting structure, and from the starting structure too where the guess goes far. A few collinear magnetic orders are tried wherever a moment survives, and the relaxation keeps the starting symmetry unless such an order lowers it. All this is at 0 K, for perfectly ordered crystals, without zero-point energy, spin–orbit coupling, a Hubbard U or long-range dispersion forces."}, "caution": "Some of these results are doubtful; see the notes after them.", "values": {"volume_Å3_per_atom": 26.22, "density_g_per_cm3": 2.27, "formation_energy_eV_per_atom": -1.135, "band_gap_eV": 0.26, "least_direct_gap_eV": 0.39, "magnetic_order": "antiferromagnetic", "net_spin_moment_μB_per_formula_unit": 0.0, "largest_atomic_spin_moment_μB": 3.4}, "structure": {"origin_choice": 2, "cell": {"a": 3.45, "b": 3.702, "c": 12.314}, "sites": [["Fe", "2a", 0.25, 0.25, 0.0788], ["O", "2b", 0.25, 0.75, 0.0334], ["Cl", "2b", 0.25, 0.75, 0.7855]], "relaxed_in": "BLYP", "starting_structure": "a measured one from the Crystallography Open Database", "before_relaxation": {"space_group": "Pmmn", "origin_choice": 2, "cell": {"a": 3.302, "b": 3.78, "c": 7.917}, "sites": [["Fe", "2a", 0.25, 0.25, 0.1157], ["O", "2b", 0.25, 0.75, 0.0483], ["Cl", "2b", 0.25, 0.75, 0.67]]}}, "measured": ["The calculation began from the structure of COD 2106381 (Lind, Acta Crystallographica B 26, 1058, 1970)."], "notes_on_the_results": {"notes": ["Relaxed FeOCl: space group Pmmn, 6 atoms in the primitive cell, 26.22 Å³ per atom, 2.27 g/cm³", "Neighbours: Fe has 4 O (2 at 1.93 and 2 at 2.21 Å, the nearest two 146° apart) and 2 Cl at 2.40 Å [FeO₄Cl₂ octahedron, uneven bonds, angles 80 to 103°]. O has 4 Fe (2 at 1.93 and 2 at 2.21 Å, the nearest two 146° apart). Cl has 2 Fe at 2.40 Å (92° apart). The shortest Fe–Fe distance is 3.19 Å.", "The strongest bonds, judged by their lengths, form layers, and the shortest contact between those is Cl–Cl at 7.47 Å.", "DFT ends in this structure from a learned potential's guess, which lay near the starting structure.", "Formation energy: −1.135 eV per atom, from ferromagnetic bcc Fe (space group Im-3m), O₂ molecules and Cl₂ molecules.", "Magnetism: antiferromagnetic, with no net moment. Spins are opposed in half of the Fe–Fe pairs at 3.19 Å and in all at 3.45 Å. The spins form alternating (110) layers, 2.5 Å apart. The pairs that O bridges at over 140° are Fe–O–Fe at 3.70 Å (146°), all opposed. The moments within atomic spheres, whose radii are about 0.4 of each atom's shortest bond and so grow with it, are Fe ±3.40 μB.", "This is the lowest state found from 20 collinear starts. On one structure close to the final one, rougher runs with fewer k-points give the states these energies in meV per Fe, by the share of Fe–Fe pairs that are opposed: this order (half at 3.19 Å, all at 3.45 Å, all at 3.70 Å and half at 10.68 Å), −344; half at 3.19 Å, none at 3.45 Å, all at 3.70 Å and half at 10.68 Å, −312; half at 3.19 Å, all at 3.45 Å, none at 3.70 Å and half at 10.68 Å, −148; all at 3.19 Å, none at 3.45 Å, none at 3.70 Å and all at 10.68 Å, −125; parallel, 0. With each relaxed and with the full k-points, this state lies 317 meV per Fe below parallel spins. The list leaves out further states, from 0.0 up.", "This order strains the crystal by up to 0.8%, which is averaged out in the structure above.", "Band gap (BLYP): 0.26 eV, indirect. The least direct gap is 0.39 eV. That is in the zone of the magnetic cell, which is twice as large as the crystal's primitive cell and folds its bands."], "on_the_method": {"caveats": ["Its layers, chains or molecules are all but unbound in this functional, so its volume probably depends on where the relaxation stopped."]}}, "run_times": {"this_calculation": ["BLYP single point, 26 runs: from 4 s (6 atoms, 120 k-points, light settings) to 43 s (12 atoms, 72 k-points, spin-polarised, light settings) on 4 vCPUs, summing to 6.6 min.", "BLYP single point (24 atoms, 54 k-points, spin-polarised, light settings): 22 s on 16 vCPUs (Intel Xeon).", "BLYP relaxation, unconverged (6 atoms, 336 k-points, spin-polarised, 30 steps): 14 min on 4 vCPUs (Intel Xeon).", "BLYP relaxation, 5 runs (spin-polarised): from 10 s (12 atoms, 60 k-points, 2 steps) to 3.1 min (12 atoms, 72 k-points, 26 steps) on 16 vCPUs (AMD EPYC), summing to 6.3 min.", "BLYP single point with band energies, 3 runs (12 atoms, 128 k-points, spin-polarised): from 11 s (bands at 15 k-points) to 17 s (bands at 157 k-points) on 16 vCPUs, summing to 40 s.", "Together these used 3.3 vCPU-hours."]}}